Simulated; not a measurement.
{"formula": "BiMgSc2O6", "space_group": "R3", "property": "Bader charges", "method": {"name": "r²SCAN, with Bader's analysis of the density", "program": "our DFT code", "known_error": "In our tests on over 100 crystals, our DFT code's and VASP's mean charges of an element differed by 0.01 e in the median, and by about 0.3 e at most, in perchlorates, where our DFT code's match a calculation with all the electrons."}, "notes": ["Sites are numbered by element in the order of the structure's list, and are given only where an element's atoms differ by 0.05 e or more.", "A Bader charge is not an oxidation state: in a salt it's usually smaller, and in an alloy it also counts how the atoms share the space.", "Our own script averages the atoms' charges, and gives any maximum of the density on a bond between two like atoms of a non-metal or metalloid to those atoms.", "The values leave out spin–orbit coupling.", "The remaining notes are on the crystal's structure and ground state.", "r²SCAN can choose the wrong magnetic order, or give one to a crystal that really has none."], "caution": "The crystal's structure or ground state is in some doubt; see the notes after the results.", "structure": {"cell": {"a": 5.435, "c": 14.383}, "sites": [["Bi", "3a", 0, 0, 0], ["Mg", "3a", 0, 0, 0.4944], ["Sc", "3a", 0, 0, 0.2809], ["Sc", "3a", 0, 0, 0.7875], ["O", "9b", 0.008, 0.7019, 0.8868], ["O", "9b", 0.0313, 0.395, 0.055]], "relaxed_in": "r²SCAN", "starting_structure": "a calculated one from the Alexandria database"}, "values": {"mean_charges_e": {"Bi": 2.12, "Mg": 1.76, "Sc": 2.1, "O": -1.35}, "charges_of_unlike_sites_e": {"O1": -1.38, "O2": -1.31}, "mean_basin_volumes_Å3": {"Bi": 15.7, "Mg": 5.0, "Sc": 8.5, "O": 14.2}}, "ground_state": {"method": "r²SCAN", "program": "our DFT code", "energy_above_hull_meV_per_atom": 98, "magnetic_order": "antiferromagnetic"}, "notes_on_the_results": {"notes": ["The remaining notes are on the crystal's structure and ground state.", "Where a spin is spread over several atoms, as here, the gap in r²SCAN was typically about half of HSE06's in our tests.", "By the formula's charges, its Bi has a partly filled s shell, so in the real crystal those ions may split into two valences, and have no moments. In our tests the lowest forms of BaBiO₃, SrBiO₃ and BiO₂ had two Bi sites and no moments."]}, "run_times": {"this_property": ["Our DFT code, r²SCAN single point with Bader charges (20 atoms, 400 k-points, spin-polarised): 79 s on 16 vCPUs (Intel Xeon)."]}}